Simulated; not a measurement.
{"formula": "LaCo4Zn8", "space_group": "I4/mmm", "property": "relaxed structure and formation energy", "method": {"name": "r²SCAN", "program": "dft", "known_error": "On magnetic metals in our tests, it missed measured formation enthalpies by 0.08 eV per atom and volumes by 2% on average. Its competing phases and elements may have used any of our builds. Put on one zero, their energies agreed within 0.13 meV per atom in nine of ten, but about one magnetic run in fifty ended in another state."}, "notes": ["A learned potential took the relaxation's first steps, and DFT finished it. No distortion of lower symmetry was looked for, except any that an order of spins or orbitals brings, so the crystal may be unstable against one.", "The hull is built from a list of measured and predicted phases of these elements, in the same method. Most of those were relaxed by a learned potential and then loosely by DFT, which in a few left the potential's cell as it was.", "In our tests the cohesive energies of 22 transition metals missed by 0.4 eV per atom on average, and a compound carries its elements' errors in proportion.", "The states at the Fermi level are averaged over about 0.1 eV.", "A label such as Zn1 counts that element's sites, in the structure's order.", "The formation energy is relative to double hcp La, ferromagnetic fcc Co (lower in r²SCAN than its usual form) and hcp Zn.", "Our list of phases has no other structure of this formula, so none was compared.", "r²SCAN puts the magnetic metals Cr, Fe and Co too low in energy beside many of their compounds, so one that has been made can seem unstable, most of all where that element is among its competing phases. In our tests, the formation energies of CoSb, Co₂P, Zr₂Co, HfCo₂, FeGe, FeSi and Cr₃Si lay about 0.1 to 0.2 eV per atom above measured ones, but those of Pt's alloys with Cr or Fe (CrPt₃, FePt, FePt₃ and Fe₃Pt) lay about as far below.", "r²SCAN can give a metal moments that are too large, or that the real one lacks, and can choose the wrong order."], "caution": "Some of these results are doubtful; see the notes after them.", "values": {"formation_energy_eV_per_atom": -0.146, "energy_above_hull_meV_per_atom": 65, "cohesive_energy_eV_per_atom": 2.81, "band_gap_eV": 0.0, "states_at_fermi_level_per_eV_per_atom": 0.48, "unenhanced_sommerfeld_coefficient_mJ_per_K2_per_mol_of_atoms": 1.14, "density_g_per_cm3": 7.9, "volume_Å3_per_atom": 14.52, "magnetic_order": "antiferromagnetic", "kind_of_order_is_decided_in_this_method": false, "net_moment_μB_per_formula_unit": 0.0, "dimensions_of_bonding": 3, "is_polar": false, "nearest_neighbours_Å": {"Co–Co": 2.42, "Co–Zn": 2.52, "Zn–Zn": 2.61, "La–Zn": 3.1}, "neighbours": {"La": "12 Zn (4 at 3.10 and 8 at 3.21 Å) and 8 Co at 3.35 Å", "Co": "2 Co at 2.42 Å, 8 Zn (4 at 2.52 and 4 at 2.67 Å) and 2 La at 3.35 Å [icosahedron]", "Zn1": "9 Zn (5 at 2.61 to 2.66 and 4 at 3.05 Å), 4 Co at 2.67 Å and 1 La at 3.10 Å", "Zn2": "4 Co at 2.52 Å, 6 Zn (2 at 2.61, 2 at 2.66 and 2 at 2.98 Å) and 2 La at 3.21 Å [distorted icosahedron]"}, "lowest_mixture_of_other_formulas": [{"formula": "La2Zn17", "space_group": "R-3m", "share_of_atoms": 0.418, "formation_energy_eV_per_atom": -0.298, "structure_is_from": "the Materials Project"}, {"formula": "Co", "share_of_atoms": 0.308}, {"formula": "La3Zn22", "space_group": "I4_1/amd", "share_of_atoms": 0.275, "formation_energy_eV_per_atom": -0.314, "structure_is_from": "the Materials Project"}], "energy_above_that_mixture_meV_per_atom": 65}, "structure": {"cell": {"a": 8.836, "c": 4.836}, "sites": [["La", "2a", 0, 0, 0], ["Co", "8f", 0.25, 0.25, 0.25], ["Zn", "8i", 0.351, 0, 0], ["Zn", "8j", 0.2613, 0.5, 0]], "relaxed_in": "r²SCAN", "before_relaxation": {"source": "a calculated one from the Alexandria database", "space_group": "I4/mmm", "cell": {"a": 8.813, "c": 4.955}, "sites": [["La", "2a", 0, 0, 0], ["Co", "8f", 0.25, 0.25, 0.25], ["Zn", "8i", 0.3447, 0, 0], ["Zn", "8j", 0.2673, 0.5, 0]]}}, "notes_on_the_results": {"notes": ["The magnetic order is undecided, since the lowest states are too close to rank with confidence.", "Against the structure on which the magnetic orders were first compared, the lowest one's relaxation shifts atoms by up to 0.06 Å."]}, "run_times": {"relaxation_and_ground_state": ["The learned potential PET-OMat, first guess at the structure, which DFT may not use (13 atoms): 10 s on 4 vCPUs (AMD EPYC).", "r²SCAN single point, 3 runs (13 atoms): from 11 s (45 k-points, spin-polarised) to 14 s (256 k-points, spin-polarised, light settings) on 4 vCPUs, summing to 37 s.", "r²SCAN single point, 13 runs (spin-polarised): from 10 s (13 atoms, 256 k-points, light settings) to 38 s (26 atoms, 250 k-points) on 16 vCPUs, summing to 4.7 min.", "r²SCAN relaxation, 5 runs (spin-polarised): from 14 s (13 atoms, 180 k-points, 5 steps) to 89 s (26 atoms, 250 k-points, 4 steps) on 16 vCPUs (AMD EPYC), summing to 3.5 min.", "r²SCAN single point with band energies (13 atoms, 500 k-points, bands at 224 k-points, spin-polarised): 42 s on 16 vCPUs (AMD EPYC).", "Together these used 2.4 vCPU-hours."]}}